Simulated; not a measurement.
{"fragment": "SiH3N(CH3)2", "formula": "SiC2H9N", "covered_by": "C6H6*, 3 in the cell, or 1.7 a nm²", "abbreviations": {"C6H6": "benzene, C6H6"}, "face": "C54-TiSi₂(111)", "about": "Part of a network of reactions for the thermal atomic layer deposition of TiSi2 on itself. The slab was cut from the crystal at rev-vdW-DF2's lattice (a = 4.805, b = 8.267, c = 8.541 Å), and is 6.9 Å thick, with its lowest 42% of atoms held and Si outermost. In rev-vdW-DF2 it had the lowest surface energy of 26 endings of 9 low-index faces that aren't polar, each in its smallest cell, at chemical potentials midway between those of the film's equilibria with its two neighbouring solids. In rev-vdW-DF2's tests of this slab with Cl, CO and an adatom, a finer k-mesh than the energies' moved an energy of adsorption by up to 0.01 eV (1.1%), a wider cell (where the site was the same) by 0.006 eV (0.5%), and more held layers by 0.04 eV (3.5%), where the percentages are of those energies' mean size. The film is taken to be this form of the crystal, though it may grow in another, or be amorphous.", "method": "Plane-wave PAW DFT in our DFT code. rev-vdW-DF2 made the structures and vibrations, from starts that learned potentials proposed, and r²SCAN+rVV10, optB88-vdW and RPBE are single points on those structures. optB88-vdW is close kin to rev-vdW-DF2, so their agreement shows little. RPBE has no dispersion, so it binds large fragments too weakly, to the slab and to each other. A star marks what is adsorbed. Energies are electronic, with no zero-point energy unless they say so. PET-MAD ran with D3 dispersion. The slab is Ti32Si64, with its lowest 40 atoms held, in a cell of 1.82 nm² by 25 Å, with a dipole correction. Its k-mesh is 2×2 shifted for structures and 2×2 shifted for energies, which are extrapolated from a Gaussian smearing of 0.2 eV. Each energy had a search for lower electronic states. rev-vdW-DF2's also tested for a magnet, and the other methods have spin only where it found one. In a bond or a structure the slab's atoms are marked (s) and the layer's (l), and z is from the slab's highest atom under the layer alone. Atoms count as bonded within 1.22 times the sum of their covalent radii plus 0.1 Å, and hollows of different stacking aren't told apart. Wavenumbers are with the slab held still, so by the reduced mass the stretch of a bond to one of its atoms is too low, by up to about half where that atom is much the lighter. The layer is held still too, so the stretch of a heavy atom's bond to one of its light atoms can be several times too low. The layer's copies are spectators, and whatever the equation names is added to them. Every structure has that same count, which stay whole on the slab but are arranged anew, and its energy is taken against the layer alone, as its own search arranged it, which needn't be the lowest way. What is added can squeeze the spectators into the rest of a small cell, which can cost more than on a wide face at this coverage. Only a metal atom that is added, bare or in a complex, may bond to spectators, and not if one of its ligands is their like. Any other bond to one counts as another species, and so as another step. Whether such a layer would form, or last at a process's temperature, isn't tested here.", "the_layer_alone_in_rev-vdW-DF2": {"copies_by_their_bonds": {"no bond to the slab": 3}}, "known_errors": ["Against 9 binding energies of H, O and small molecules on Ru, Rh and Ir, derived from measurements, the mean absolute error was 0.33 eV (29% of the mean size) in rev-vdW-DF2, 0.49 (43%) in r²SCAN+rVV10, 0.33 (29%) in optB88-vdW and 0.29 (25%) in RPBE. In rev-vdW-DF2, all of them were too strong. RPBE's error is mostly that of NH₃ and two alkanes, which it binds too weakly or not at all. In rev-vdW-DF2, 7 differences between them of over 0.2 eV (0.61 on average) were 25% off, and 100% had the right sign. So rev-vdW-DF2 missed our pass mark (0.2 eV and 25%, with differences under 50% off and 85% right in sign). Trends between faces are barely tested. No measured case had a halogen, a precursor or a large ligand, or was on Mo or a compound.", "That check is of clean faces. Among spectators only two values were checked, water's binding among O on Ru and CO's barrier to burning among O on Rh (with 0.44 of a layer, against the measured 0.5), and the mean absolute error was 0.18 eV (20% of the mean size) in rev-vdW-DF2, 0.33 (37%) in r²SCAN+rVV10, 0.18 (21%) in optB88-vdW and 0.27 (30%) in RPBE. These are too few for a pass.", "A lower arrangement may exist. A fragment that is no step's reactant has seldom had such a start.", "Of 161 random states and tops on covered faces, a search twice as long from another seed found one lower by over 0.1 eV for 29 (18%), by 1.12 eV at most, and only a higher one for 25. It found one for 1 of the 2 that had none.", "In 14 random cases with no spin in the narrower cells, VASP's r²SCAN+rVV10 gave the saddles' heights over their two ends within 0.008 eV of this program's on average (1.0% of their mean size), and 0.04 eV at worst."], "search": "The learned potential PET-MAD relaxed 56 starts, and then 32 changes to the lowest. The starts brought the free molecule down onto the layer or into a hole in it, or took its poses from the clean face, so a lower form may lie behind a barrier. Some were set aside, as it broke up (3 starts); a spectator rose out of contact with the slab (1 start). Another learned potential relaxed the lowest again. DFT relaxed 5 of the proposed structures.", "reaction": "SiH3N(CH3)2(g) → SiH3N(CH3)2*", "its_energy_eV": {"covered": {"rev-vdW-DF2": -1.05, "r²SCAN+rVV10": -1.06, "optB88-vdW": -1.03, "RPBE": -0.03, "range": "1.03 eV, 130% of their mean size (0.03 eV without RPBE)", "signs": "too near zero to tell"}, "clean": {"rev-vdW-DF2": -1.03, "r²SCAN+rVV10": -1.1, "optB88-vdW": -0.96, "RPBE": -0.02}}, "rise_from_the_clean_face_eV": {"rev-vdW-DF2": -0.02, "r²SCAN+rVV10": 0.04, "optB88-vdW": -0.08, "RPBE": -0.01, "range": "0.12 eV, of values near zero (0.12 eV without RPBE)", "signs": "differ"}, "in_rev-vdW-DF2": {"bonded": "N to 1 Si; Si to 1 Si and 1 Ti; H to 1 Ti", "bonded_on_the_clean_face": "N to 1 Si; Si to 1 Si and 1 Ti; H to 1 Ti", "bonds_to_the_slab_Å": {"N5–Si(s)": [1.98], "Si10–Si(s)": [2.56], "Si10–Ti(s)": [2.63], "H11–Ti(s)": [1.82]}, "own_bonds_Å": {"C1–N5": 1.48, "N5–C6": 1.48, "N5–Si10": 1.9, "Si10–H11": 1.77, "Si10–H12": 1.5, "Si10–H13": 1.5}, "bader_charge_e": -0.64, "bader_charges_e": {"C1": 0.3, "N5": -1.51, "C6": 0.29, "Si10": 1.97}, "work_function_eV": {"the_layer_alone": 4.35, "with_it": 4.09}, "wavenumbers_cm-1": "63 76 98 185 198 234 239 271 290 332 428 438 501 527 699 767 823 881 894 1027 1075 1120 1144 1216 1387 1412 1416 1421 1427 1439 1444 2078 2087 2906 2911 2973 2978 3006 3016", "to_the_nearest_spectators_Å": ["H2–H(l) 2.50", "H3–H(l) 2.58", "C6–H(l) 3.64"], "structure_Å": "C1 0.00 0.00 2.81; H2 0.16 1.01 2.41; H3 -1.07 -0.25 2.69; H4 0.27 -0.02 3.87; N5 0.82 -0.97 2.05; C6 0.61 -2.35 2.54; H7 -0.45 -2.64 2.40; H8 1.24 -3.05 1.97; H9 0.88 -2.41 3.61; Si10 2.61 -0.45 1.71; H11 3.98 -0.11 0.64; H12 2.71 0.79 2.55; H13 3.33 -1.55 2.43; Si(s) 0.63 -0.73 0.10; Ti(s) 2.95 -0.05 -0.87; H(l) -1.24 2.51 3.84; H(l) -3.60 0.10 3.05; H(l) -0.26 -5.82 3.16"}, "notes": ["Some of the clean face's values are from a cell of another width."], "doubts": ["Some of these results are doubtful; see the notes after them."], "notes_on_the_results": {"doubts": ["In rev-vdW-DF2 1 of 5 starts of SiH3N(CH3)2* on the clean face didn't stay as they were. The lowest of those became SiH2N(CH3)2* + H*, 0.27 eV above the given state, which may be short-lived."]}, "run_times": ["a search for a fragment's layers with the learned potential PET-MAD (192 atoms): 5,663 s on 16 vCPUs (AMD EPYC).", "anneals by molecular dynamics, and relaxations with a learned potential, and not DFT (132 atoms): 143 s on one shared H100.", "relaxations with a learned potential, and not DFT, 2 runs (132 to 145 atoms): 3 to 4 s each on one shared H100.", "rev-vdW-DF2 relaxation of a slab in our DFT code, 9 runs (132 to 145 atoms): 162 to 1,993 s each on 16 vCPUs (AMD EPYC, Intel Xeon).", "rev-vdW-DF2 single point on a slab in our DFT code, with a search for lower electronic states, 6 runs (132 to 145 atoms): 32 to 438 s each on 16 vCPUs (AMD EPYC, Intel Xeon).", "a search for a fragment's poses with the learned potential PET-MAD (109 atoms): 1,008 s on 16 vCPUs (AMD EPYC).", "a search for a fragment's poses among spectators with the learned potential PET-MAD (145 atoms): 1,310 s on 16 vCPUs (AMD EPYC).", "r²SCAN+rVV10 single point on a slab in our DFT code, with a search for lower electronic states, 4 runs (132 to 145 atoms): 127 to 257 s each on 16 vCPUs (AMD EPYC, Intel Xeon).", "optB88-vdW single point on a slab in our DFT code, with a search for lower electronic states, 4 runs (132 to 145 atoms): 52 to 122 s each on 16 vCPUs (AMD EPYC, Intel Xeon).", "RPBE single point on a slab in our DFT code, with a search for lower electronic states, 4 runs (132 to 145 atoms): 32 to 75 s each on 16 vCPUs (AMD EPYC, Intel Xeon).", "rev-vdW-DF2 force constants of an adsorbate by finite differences in our DFT code, 3 runs (145 atoms): 564 to 672 s each on 16 vCPUs (AMD EPYC).", "rev-vdW-DF2 relaxation with a molecule's height held in our DFT code, with the learned potential PET-MAD choosing the steps, 2 runs (145 atoms): 163 to 493 s each on 16 vCPUs (AMD EPYC, Intel Xeon)."]}